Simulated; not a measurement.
{"formula": "Rb3LiHg2F9", "space_group": "P-3m1", "property": "plasma frequency and Fermi velocity", "method": {"name": "r²SCAN", "program": "The DFT code and BoltzTraP2 26.3.1", "known_error": "In our tests on 28 metals, its plasma frequencies missed the measured ones by 13% in the median and were mostly too high, most of all in the magnets Fe and FeSn, at 1.7 and 2.6 times the measured."}, "notes": ["BoltzTraP2 interpolated the bands from 238 irreducible k-points. The sums over the Fermi surface are at 300 K, without spin–orbit coupling. The plasma frequency is Drude's, unscreened. All electrons are taken to have one mean free path λ, which isn't calculated. Correlations that make electrons heavier are left out.", "These are the figures of the magnetic order that is given, and can change much with that order.", "The remaining notes are on the crystal's structure and ground state.", "Without a U, r²SCAN can turn an insulating oxide or halide with moments into a metal.", "r²SCAN can give a metal moments that are too large, or that the real one lacks, and can choose the wrong order."], "caution": "The crystal's structure or ground state is in some doubt; see the notes after the results.", "values": {"plasma_frequency_eV": 0.87, "rms_fermi_velocity_1e5_m_per_s": 1.77, "resistivity_times_mean_free_path_1e-16_ohm_m2": 122, "lowest_plasma_frequency_eV": 0.49, "highest_plasma_frequency_eV": 1.01, "resistivity_times_mean_free_path_along_best_axis_1e-16_ohm_m2": 93.7, "resistivity_times_mean_free_path_along_worst_axis_1e-16_ohm_m2": 308, "spin_polarisation_of_current_percent": -100}, "structure": {"cell": {"a": 6.099, "c": 7.522}, "sites": [["Rb", "1a", 0, 0, 0], ["Rb", "2d", "1/3", "2/3", 0.3452], ["Li", "1b", 0, 0, 0.5], ["Hg", "2d", "1/3", "2/3", 0.8156], ["F", "3e", 0.5, 0, 0], ["F", "6i", 0.1582, 0.8418, 0.6605]], "relaxed_in": "r²SCAN", "starting_structure": "a calculated one from the Alexandria database"}, "ground_state": {"method": "r²SCAN", "program": "dft", "energy_above_hull_meV_per_atom": 0, "magnetic_order": "ferromagnetic", "kind_of_order_is_decided_in_this_method": false}, "notes_on_the_results": {"notes": ["The plasma frequency is 1.01 eV in the ab plane and 0.49 along c, with a root mean square of 0.87.", "The resistivity times λ is 93.7 × 10⁻¹⁶ Ω m² in the ab plane and 308 along c, with a harmonic mean of 122.", "The mean plasma frequency is 0.01 eV for the majority spin and 0.87 eV for the minority spin, which add in squares. In these sums the two spins have 0.00 and 0.15 states per eV and atom. With one relaxation time, the current's spin polarisation is 100%, in favour of the minority spin.", "The remaining notes are on the crystal's structure and ground state.", "The magnetic order is undecided, since the lowest states are too close to rank with confidence.", "The Hg ions lie on a symmetry axis and, by a rough count from the net moment, may have their d level partly filled, and no run started from a Jahn–Teller distortion that alternates from ion to ion. So r²SCAN could have missed a gap that needs such a distortion, or an order of the orbitals or charges.", "The ground state's Fermi level lies about 0.2 eV below a gap of about 2.7 eV, with 1 hole between them for every 15 atoms."]}, "run_times": {"this_property": ["r²SCAN single point with band energies, 5 runs (15 atoms, 486 k-points, spin-polarised): from 13 s (bands at 50 k-points) to 36 s (bands at 320 k-points) on 16 vCPUs, summing to 2.0 min.", "BoltzTraP2, band interpolation and Boltzmann transport, 3 runs (15 atoms): from 2 s (4 bands, 50 irreducible k-points) to 3 s (5 bands, 238 irreducible k-points) on 4 vCPUs (AMD EPYC), summing to 7 s.", "Together these used 32 vCPU-minutes."]}}